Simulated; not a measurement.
{"formula": "LaCoGeSi2", "space_group": "I4mm", "property": "optical response and colour of a metal", "method": {"name": "r²SCAN", "program": "dft", "known_error": "In our tests on 21 metals, its reflectance near 633 nm missed the measured one by 4 percentage points in the median, but by 19 to 28 in copper, TiN and AuAl₂, and in an earlier test by 38 in VN."}, "notes": ["The spectrum is that of independent particles, without local fields or spin–orbit coupling. The free electrons' damping isn't calculated, but taken as 0.1 eV. The transitions between bands are smeared by 0.1 eV, and their lifetimes, which would smooth peaks and dips, are left out.", "A reflectance is a flat surface's at normal incidence, and the colour is that of its mirror reflection in daylight. They and ε are means over polarisations. The film is free-standing and has that mean ε, and the sunlight is AM1.5G. The sphere is far smaller than the wavelength, and a value for a range is a mean over photon energy. The dip is the lowest clear local minimum from 390 to 750 nm, and its place is only rough.", "r²SCAN misplaces the f levels of La, so the transitions from or to them are unreliable.", "The lowest plasmon is taken as the first energy at which ε₁ rises through zero with an ε₂ under 2, or under 5 if that zero is sharp. The strongest peak of energy loss can lie far higher. Over 8 eV ε₁ often grazes zero, so the plasmon can be many eV wide, and another zero could have counted. Its energy hasn't been tested against measurement.", "The remaining notes are on the crystal's structure and ground state.", "r²SCAN puts the magnetic metals Cr, Fe and Co too low in energy beside many of their compounds, so one that has been made can seem unstable, most of all where that element is among its competing phases."], "values": {"unscreened_plasma_energy_of_free_electrons_eV": 3.47, "least_unscreened_plasma_energy_over_polarisations_eV": 3.17, "polarisation_of_plasmon_and_onset": "across c", "lowest_plasmon_eV": 15.94, "interband_onset_eV": null, "reflectance_percent": {"450 nm": 52, "550 nm": 55, "633 nm": 55, "650 nm": 55}, "permittivity_at_633_nm": {"ε1": 4.8, "ε2": 25}, "dip_in_reflectance": {"wavelength_nm": 390, "reflectance_percent": 47}, "interband_ε2": {"0.5 eV": 49, "0.75 eV": 35, "1 eV": 19, "1.25 eV": 32, "1.5 eV": 33, "2 eV": 25, "3 eV": 15, "5 eV": 11}, "colour_CIELAB": {"L*": 79, "a*": -1, "b*": 3, "C*": 3}, "sunlight_absorbed_by_an_opaque_piece_percent": 44, "daylight_through_a_10_nm_film_percent": 19, "width_of_hyperbolic_range_eV": 0.0, "absorption_of_a_small_sphere_in_water_um2_per_um3": {"400 to 700 nm": 13, "700 to 1350 nm": 4.0}, "mean_interband_ε2_from_800_to_2500_nm": 32}, "structure": {"cell": {"a": 4.207, "c": 9.795}, "sites": [["La", "2a", 0, 0, 0], ["Co", "2a", 0, 0, 0.334], ["Ge", "2a", 0, 0, 0.5742], ["Si", "4b", 0, 0.5, 0.244]], "relaxed_in": "r²SCAN", "starting_structure": "a calculated one from the Open Quantum Materials Database"}, "ground_state": {"method": "r²SCAN", "program": "dft", "energy_above_hull_meV_per_atom": 44, "magnetic_order": "none"}, "notes_on_the_results": {"notes": ["The free electrons' plasma energy is 3.47 eV (3.6 across c and 3.2 along c). The plasmon is given for light polarised across c, where the crystal conducts best. That polarisation's ε₁ first rises through zero at 0.90 eV, but with an ε₂ of 22 that is too damped to count as a plasmon. The lowest zero that is sharp, or has little loss, is the plasmon at 15.94 eV.", "Up to 8 eV, the mean ε₂ of the transitions between bands has a local peak of 35 at 1.4 eV. For light polarised across c, the ε₂ of the transitions between bands is already over 1 at 0.3 eV, the lowest energy that is looked at, so no onset is given. A clear window, in which it stays under 1 just above the plasmon, is looked for only where the plasmon lies under 5 eV.", "At 633 nm, depending on the polarisation, it reflects 56% across c and 53% along c, a contrast of 3 points.", "The absorption of a small sphere of it in water has no strong, clear peak between 0.5 and 5 eV, but rises to 49 μm² per μm³ by 5 eV. The sphere's plasmon needs ε₁ near −3.5 and a small ε₂.", "From 3.45 eV to 3.96 eV, ε₁ is negative for one polarisation and positive for another, and that is the widest of several such stretches. But to count as hyperbolic it has to be larger in size than ε₂ in both, and no such range is 0.05 eV wide. Within that stretch it comes nearest at 3.78 eV, where ε is −1.4 + 15i across c and 1.5 + 17i along c."]}, "run_times": {"this_property": ["r²SCAN single point with independent-particle optics (5 atoms, 800 k-points, 400-point k-mesh for the optics, 70 bands, k·p interpolation between the k-points): 55 s on 4 vCPUs (AMD EPYC)."]}}